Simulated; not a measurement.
{"formula": "WMo2Te2Se4", "space_group": "P3m1", "property": "spin–orbit splittings at the band edges", "method": {"name": "r²SCAN with spin–orbit coupling", "program": "dft", "known_error": "In our tests on 11 semiconductors with no atom heavier than tellurium, r²SCAN's split-off energies were typically 5% under the measured ones (in Carrier and Wei, arXiv:cond-mat/0403409), while its gaps are usually too narrow, and its spin splittings have had only one test against measurement (Sakano et al., arXiv:1205.3005)."}, "notes": ["The bands, and so the gap, were made self-consistent with spin–orbit coupling, with no atom moved.", "The remaining notes are on the crystal's structure and ground state.", "Without spin–orbit coupling, a narrow gap in r²SCAN+rVV10 of a compound of Sb, Te, Hg or Tl can be too wide as well as too narrow."], "values": {"r²SCAN_gap_without_the_coupling_eV": 0.59, "r²SCAN_gap_with_the_coupling_eV": 0.53, "valence_top_at": "H", "conduction_bottom_at": "H", "valence_spin_splitting_meV": 190, "conduction_spin_splitting_meV": 19}, "structure": {"cell": {"a": 3.375, "c": 20.897}, "sites": [["W", "1a", 0, 0, 0], ["Mo", "1b", "1/3", "2/3", 0.3109], ["Mo", "1b", "1/3", "2/3", 0.6703], ["Te", "1a", 0, 0, 0.5813], ["Te", "1a", 0, 0, 0.7593], ["Se", "1a", 0, 0, 0.2327], ["Se", "1a", 0, 0, 0.3891], ["Se", "1b", "1/3", "2/3", 0.0784], ["Se", "1b", "1/3", "2/3", 0.9215]], "relaxed_in": "r²SCAN+rVV10", "starting_structure": "a calculated one from the Alexandria database"}, "ground_state": {"method": "r²SCAN+rVV10", "program": "dft", "energy_above_hull_meV_per_atom": 39, "magnetic_order": "none"}, "notes_on_the_results": {"notes": ["Without the coupling, neither edge is a threefold level that lies clear of the other bands, so no split-off energy is given.", "Spins at the valence edge: the band's two branches lie 193 meV apart, with their spins along [0 0 1]. The edge is a valley away from the k-points at which time reversal makes them meet, so it has no linear coefficient. Of such points the band comes nearest to the edge at L, 49 meV lower, near which its branches part by 2αk, with α of 0.81 eV Å along [0 1 0] and next to nothing across it.", "Spins at the conduction edge: the band's two branches lie 19 meV apart, with their spins along [0 0 1]. The edge is a valley away from the k-points at which time reversal makes them meet, so it has no linear coefficient."]}, "run_times": {"this_property": ["r²SCAN single point, 2 runs (9 atoms): 12 s (98 k-points) and 15 s (242 k-points) on 4 vCPUs (AMD EPYC).", "r²SCAN single point with band energies, 2 runs (9 atoms, 144 k-points): 14 s (bands at 25 k-points) and 32 s (bands at 102 k-points) on 4 vCPUs (AMD EPYC).", "r²SCAN+SOC single point with band energies (9 atoms, 144 k-points, with a search for the band edges over many further k-points): 39 s on 16 vCPUs (AMD EPYC).", "Together these used 15 vCPU-minutes."]}}